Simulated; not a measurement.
{"formula": "Ru6ZnGa5", "space_group": "Cmmm", "property": "orbital make-up of the electronic states", "method": {"name": "r²SCAN, with Löwdin's projections of the states", "program": "our DFT code", "known_error": "In our tests on 61 crystals, our DFT code and VASP agreed within 0.05 eV on a centre and 1 point on a share nine times in ten, but another choice of orbitals often changes a share by 10 to 60% of itself, and typically moves a centre by 0.1 eV, or by 0.3 for an early metal's d and 0.7 for a metal's p."}, "notes": ["Our DFT code projects the states on free atoms' orbitals, made orthogonal by Löwdin's method, and our own script averages over energy, so counts and shares are approximate.", "A shell's centre is the mean energy of the middle 80% of its filled states, over all its element's atoms, and its marks are the means around their 10% and 90% points. Its count includes its share of the bonds, so a formally empty shell has one too.", "In our tests against measurement (in arXiv:1505.05245 and arXiv:2007.11150), r²SCAN put the d states of Zn and Cd 1.6 to 3.2 eV too high.", "Energies are from the Fermi level, and states are counted down to −12 eV, or −17 for Zn 3d, Ga 4s and Ga 4p. A shell may have gaps between its marks, so its centre is a mean and needn't be a level. Weight in a distant band can pull a mark far out, and the centre too.", "Densities of states are of both spins, and are converged to about 5%, except beside narrow peaks and in dips. Those at the Fermi level are averaged over about 0.1 eV, so beside a steep edge they take in its tail.", "The rest of the states lies in shells that aren't named, such as most elements' outer s, or in no orbital, as between the atoms. Most metals' empty p shells aren't projected on, so their neighbours' counts and shares take in part of that weight."], "caution": "The crystal's structure or ground state is in some doubt; see the notes after the results.", "values": {"filled_shells": {"Ru 4d": {"electrons_per_atom": 7.5, "centre_eV": -2.07, "lower_mark_eV": -5.0, "upper_mark_eV": -0.4}, "Zn 3d": {"electrons_per_atom": 9.9, "centre_eV": -7.06, "lower_mark_eV": -7.4, "upper_mark_eV": -6.2}, "Ga 4s": {"electrons_per_atom": 1.0, "centre_eV": -7.43, "lower_mark_eV": -9.5, "upper_mark_eV": -4.5}, "Ga 4p": {"electrons_per_atom": 2.1, "centre_eV": -3.93, "lower_mark_eV": -7.8, "upper_mark_eV": -1.2}}, "states_at_the_fermi_level_per_eV_per_atom": 0.79, "mean_states_per_eV_per_atom_in_ranges_from_the_fermi_level": {"−1.5 to 0 eV": 1.12, "−0.3 to 0 eV": 1.05, "0 to 0.3 eV": 0.64, "0 to 1.5 eV": 0.34}, "shares_at_the_fermi_level_percent": {"Ru 4d": 88, "Ga 4p": 7, "Zn 3d": 1, "Ga 4s": 1, "the rest": 4}, "states_at_the_fermi_level_per_eV_per_atom_of_its_element": {"Ru 4d": 1.39, "Zn 3d": 0.061, "Ga 4s": 0.012, "Ga 4p": 0.14}}, "structure": {"cell": {"a": 4.241, "b": 12.727, "c": 5.999}, "sites": [["Ru", "4k", 0, 0, 0.2549], ["Ru", "8n", 0, 0.3317, 0.2502], ["Zn", "2b", 0.5, 0, 0], ["Ga", "2c", 0.5, 0, 0.5], ["Ga", "4i", 0, 0.1635, 0], ["Ga", "4j", 0, 0.1669, 0.5]], "relaxed_in": "r²SCAN", "starting_structure": "a calculated one from the Alexandria database"}, "ground_state": {"method": "r²SCAN", "program": "our DFT code", "energy_above_hull_meV_per_atom": 34, "magnetic_order": "ferromagnetic", "kind_of_order_is_decided_in_this_method": false}, "notes_on_the_results": {"notes": ["Within 1.5 eV of the Fermi level the density of states, per eV and atom and averaged over about 0.1 eV, is highest (1.29) at −0.80 eV. It stays above half of that from −2.18 to +0.13 eV, which reaches beyond those 1.5 eV. Within 1.5 eV of the Fermi level it is lowest (0.17) at +1.35 eV.", "The remaining notes are on the crystal's structure and ground state.", "The magnetic order is undecided, since the lowest states are too close to rank with confidence. DFT often gives a metal weak moments that the real one lacks, so this one's may not be real.", "The ground state leaves out spin–orbit coupling, which is strong on Ru, and can change or remove the moments, and with them the order and any gap."]}, "run_times": {"this_property": ["Our DFT code, r²SCAN single point with density of states (12 atoms, 486 k-points, 2,816-point k-mesh for the density of states, spin-polarised): 2.5 min on 16 vCPUs (Intel Xeon)."]}}